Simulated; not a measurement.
{"material": "amorphous Hf₀.₇Mg₀.₃O₁.₇ on 4H-SiC", "family": "amorphous insulators on GaN and silicon carbide", "design": {"channel": "4H-SiC", "host": "Hf", "guest": "Mg", "share": 0.3, "nitrogen": 0}, "what": "one cell of amorphous Hf₀.₇Mg₀.₃O₁.₇", "formula": "Hf28Mg12O68", "method": "Quenched from the melt with the learned potential PET-MAD, which also gave the vibrations, and relaxed with its cell in r²SCAN (our DFT code). The gap with vibrations is from one snapshot, so its difference from the gap at rest is noisy. A gap is at Γ. It passes over one filled level for every 20 anions, and up to as many empty ones that are spread over fewer than ten atoms. The optical permittivity is from r²SCAN in VASP.", "check_against_measurements": {"summary": "Barriers for holes were compared with 18 photoemission values from three groups, mostly of simple oxides on GaN. A change of insulator within one group's values was 0.63 eV off, against 1.03 eV for predicting no change, but among the metal oxides alone it was hardly better than predicting no change. Barriers for electrons failed the same check (1.6 eV off, no better than no change), and oxynitrides, the interface's own dipole and the other properties are unchecked.", "properties": {"barrier for holes": {"bar": "missed, with an error in a change of 0.63 eV, where 0.5 was allowed and predicting no change gives 1.03", "least_change_taken_as_resolved": "0.65 eV"}}, "failed": {"barrier for electrons": "an error in a change of 1.63 eV, against a bar of 0.50 and 1.60 for predicting no change"}}, "known_limit": "Against 12 measured cases on GaN and SiC, ten of this method's conduction edges were within about 0.8 eV, as often high as low. MgO's was about 3 eV too low, and that of an oxide of Al and Ti 1.5 eV too high. So a change in the barrier for electrons between insulators was no better than predicting none.", "caveats": ["By our own rule, a cell is partly crystallised if its cations' strongest Bragg peak is over half a perfect crystal's. Glassy ones have 0.15 to 0.4 of it, and some lie between.", "The hybrid's gaps of these glasses can miss those of real films by about 2 eV either way. Silica's is 9.9 eV against a measured 8.9 (Afanas'ev and Stesmans, 2000), and MgO's barriers on GaN are 2.3 eV for holes and 0.1 for electrons, against a measured 1.2 and 2.8 (Supardan and colleagues, 2019)."], "quench_ps": 15.3, "partly_crystallised": false, "density_g_cm3": 7.722, "optical_permittivity_zz": 3.81, "gap_ev": {"r2scan": 4.64, "hse06": 5.701, "dielectric_dependent_pbe0": 6.569, "dielectric_dependent_pbe0_with_vibrations": 6.471}, "cations": {"Hf": {"anions_around": 6.143, "median_bond_angstrom": 2.101}, "Mg": {"anions_around": 4.667, "median_bond_angstrom": 2.037}}, "largest_force_left_ev_angstrom": 0.024, "structure_from_learned_potential": {"lattice_angstrom": [[11.065, 0.0, 0.0], [0.0, 11.065, 0.0], [0.0, 0.0, 11.065]], "sites_fractional": [["O", 0.6403, 0.0222, 0.8786], ["O", 0.6025, 0.3085, 0.2814], ["O", 0.9391, 0.5413, 0.8593], ["O", 0.3671, 0.1075, 0.8634], ["O", 0.3811, 0.0581, 0.3765], ["O", 0.6563, 0.6205, 0.0294], ["Mg", 0.7196, 0.8918, 0.3713], ["Mg", 0.8598, 0.7852, 0.1138], ["Hf", 0.7105, 0.1253, 0.5777], ["O", 0.6231, 0.9884, 0.4946], ["Hf", 0.4474, 0.3309, 0.5875], ["O", 0.3858, 0.9724, 0.1063], ["O", 0.4487, 0.7481, 0.1834], ["Mg", 0.4492, 0.41, 0.9225], ["Mg", 0.2667, 0.2018, 0.7496], ["O", 0.4382, 0.8313, 0.4504], ["Hf", 0.3294, 0.8074, 0.0435], ["Mg", 0.6561, 0.1376, 0.2731], ["O", 0.098, 0.8614, 0.5472], ["O", 0.2113, 0.8691, 0.9069], ["Hf", 0.9573, 0.1757, 0.3927], ["Hf", 0.044, 0.3944, 0.8424], ["Hf", 0.5902, 0.9806, 0.05], ["O", 0.8072, 0.7853, 0.4984], ["O", 0.0392, 0.9758, 0.7575], ["O", 0.7944, 0.3728, 0.0852], ["Hf", 0.0624, 0.9144, 0.2983], ["O", 0.3208, 0.1757, 0.5701], ["O", 0.3983, 0.5064, 0.5994], ["O", 0.119, 0.082, 0.3454], ["Hf", 0.8613, 0.6467, 0.3832], ["O", 0.6293, 0.3361, 0.562], ["O", 0.7055, 0.55, 0.7959], ["O", 0.99, 0.9237, 0.1394], ["Mg", 0.925, 0.421, 0.209], ["O", 0.3078, 0.5205, 0.1941], ["Hf", 0.2599, 0.2015, 0.3868], ["O", 0.3018, 0.3175, 0.9778], ["O", 0.0943, 0.2185, 0.7878], ["Hf", 0.0282, 0.4153, 0.5527], ["O", 0.9039, 0.0636, 0.926], ["O", 0.1098, 0.281, 0.4573], ["O", 0.942, 0.2286, 0.2219], ["Mg", 0.6285, 0.2976, 0.0772], ["Hf", 0.5652, 0.6721, 0.884], ["Hf", 0.192, 0.869, 0.7199], ["Hf", 0.3228, 0.1474, 0.0357], ["O", 0.7653, 0.5452, 0.5161], ["O", 0.2343, 0.8503, 0.2613], ["O", 0.7277, 0.1331, 0.1086], ["Mg", 0.0445, 0.6511, 0.9649], ["O", 0.9247, 0.1208, 0.5731], ["Hf", 0.547, 0.1709, 0.8348], ["Hf", 0.193, 0.4147, 0.0866], ["O", 0.1832, 0.7023, 0.081], ["O", 0.0834, 0.4935, 0.2277], ["O", 0.9057, 0.9735, 0.392], ["O", 0.3435, 0.9346, 0.6689], ["O", 0.7319, 0.872, 0.0271], ["O", 0.0408, 0.3341, 0.0338], ["O", 0.9017, 0.3581, 0.4195], ["O", 0.4086, 0.3185, 0.7613], ["Hf", 0.4443, 0.6396, 0.4843], ["Hf", 0.797, 0.8921, 0.8516], ["O", 0.8837, 0.7809, 0.7094], ["O", 0.5291, 0.551, 0.3469], ["O", 0.1655, 0.5097, 0.9315], ["O", 0.918, 0.3561, 0.6782], ["O", 0.1483, 0.4405, 0.6885], ["Mg", 0.1398, 0.6871, 0.5342], ["O", 0.7845, 0.5128, 0.2852], ["Hf", 0.1818, 0.6434, 0.2565], ["Mg", 0.6139, 0.6462, 0.2037], ["O", 0.3779, 0.3416, 0.4168], ["O", 0.7976, 0.9951, 0.693], ["Mg", 0.2848, 0.5435, 0.7492], ["O", 0.8789, 0.2982, 0.8838], ["O", 0.2112, 0.6965, 0.6955], ["O", 0.5715, 0.6879, 0.5983], ["O", 0.0056, 0.5839, 0.4979], ["Hf", 0.7216, 0.3887, 0.408], ["O", 0.9472, 0.8097, 0.9395], ["O", 0.5134, 0.158, 0.0353], ["Hf", 0.4414, 0.4098, 0.2524], ["O", 0.0194, 0.7326, 0.3146], ["Hf", 0.0557, 0.9586, 0.965], ["O", 0.7354, 0.2015, 0.7382], ["O", 0.9059, 0.612, 0.0824], ["O", 0.5086, 0.4261, 0.0919], ["O", 0.2981, 0.2653, 0.2086], ["O", 0.7546, 0.7512, 0.266], ["Hf", 0.8011, 0.519, 0.9752], ["Hf", 0.4165, 0.8971, 0.2854], ["Hf", 0.9259, 0.9112, 0.5844], ["Hf", 0.8856, 0.2103, 0.0508], ["O", 0.6132, 0.3301, 0.8925], ["Hf", 0.4416, 0.0094, 0.5454], ["O", 0.6675, 0.7858, 0.7875], ["O", 0.5928, 0.9693, 0.2454], ["O", 0.5332, 0.1356, 0.6469], ["O", 0.7585, 0.1864, 0.4093], ["O", 0.2658, 0.6441, 0.4198], ["Mg", 0.7417, 0.3743, 0.7534], ["Hf", 0.9252, 0.157, 0.7576], ["O", 0.4852, 0.8207, 0.9535], ["Hf", 0.7401, 0.6725, 0.6505], ["O", 0.4197, 0.5751, 0.8633], ["O", 0.1548, 0.0855, 0.0409]]}, "structure_after_r2scan": {"lattice_angstrom": [[10.804, 0.034, -0.132], [0.034, 11.197, -0.034], [-0.132, -0.034, 11.337]], "sites_fractional": [["O", 0.6336, 0.0287, 0.8723], ["O", 0.6268, 0.3148, 0.2669], ["O", 0.9319, 0.5268, 0.8627], ["O", 0.2914, 0.061, 0.8357], ["O", 0.3768, 0.0426, 0.3835], ["O", 0.6374, 0.6073, 0.018], ["Mg", 0.687, 0.8756, 0.38], ["Mg", 0.836, 0.779, 0.1076], ["Hf", 0.7235, 0.132, 0.5845], ["O", 0.6329, 0.9957, 0.5032], ["Hf", 0.4567, 0.3322, 0.5887], ["O", 0.3924, 0.9753, 0.0876], ["O", 0.4472, 0.7507, 0.1705], ["Mg", 0.4191, 0.3881, 0.9257], ["Mg", 0.2704, 0.1949, 0.7302], ["O", 0.5049, 0.8114, 0.3995], ["Hf", 0.3213, 0.8022, 0.0405], ["Mg", 0.7048, 0.1422, 0.2664], ["O", 0.1031, 0.8785, 0.5762], ["O", 0.1913, 0.8623, 0.9185], ["Hf", 0.9619, 0.1745, 0.4069], ["Hf", 0.0616, 0.3991, 0.8328], ["Hf", 0.5924, 0.0121, 0.0486], ["O", 0.8036, 0.7875, 0.5004], ["O", 0.0391, 0.982, 0.7749], ["O", 0.8035, 0.367, 0.0808], ["Hf", 0.0553, 0.923, 0.2942], ["O", 0.3302, 0.1759, 0.568], ["O", 0.4012, 0.4999, 0.5763], ["O", 0.1223, 0.087, 0.3449], ["Hf", 0.8692, 0.6543, 0.3911], ["O", 0.6401, 0.3497, 0.5678], ["O", 0.7013, 0.5519, 0.7806], ["O", 0.9731, 0.9072, 0.142], ["Mg", 0.9212, 0.461, 0.1836], ["O", 0.3098, 0.5184, 0.2243], ["Hf", 0.2674, 0.1973, 0.3863], ["O", 0.2618, 0.2976, 0.9753], ["O", 0.1027, 0.2291, 0.7563], ["Hf", 0.0412, 0.4222, 0.5527], ["O", 0.8896, 0.0579, 0.934], ["O", 0.126, 0.2857, 0.4603], ["O", 0.8923, 0.1542, 0.2419], ["Mg", 0.6282, 0.3071, 0.0797], ["Hf", 0.5497, 0.654, 0.869], ["Hf", 0.2117, 0.8887, 0.7367], ["Hf", 0.2949, 0.1236, 0.995], ["O", 0.7692, 0.5516, 0.5211], ["O", 0.2356, 0.862, 0.2541], ["O", 0.711, 0.1457, 0.0883], ["Mg", 0.0292, 0.6399, 0.9778], ["O", 0.9289, 0.1238, 0.5827], ["Hf", 0.5834, 0.1976, 0.8292], ["Hf", 0.1881, 0.4029, 0.1208], ["O", 0.1771, 0.7003, 0.0869], ["O", 0.0797, 0.5222, 0.2342], ["O", 0.9184, 0.9743, 0.4098], ["O", 0.3625, 0.9194, 0.6445], ["O", 0.7034, 0.8734, 0.024], ["O", 0.0331, 0.3171, 0.1377], ["O", 0.9101, 0.3551, 0.429], ["O", 0.4228, 0.2954, 0.7671], ["Hf", 0.4578, 0.6425, 0.4667], ["Hf", 0.7762, 0.8944, 0.851], ["O", 0.8743, 0.7895, 0.7119], ["O", 0.5445, 0.5419, 0.3427], ["O", 0.1407, 0.4922, 0.971], ["O", 0.9303, 0.381, 0.6784], ["O", 0.1655, 0.4516, 0.6904], ["Mg", 0.1467, 0.7115, 0.5397], ["O", 0.8009, 0.5159, 0.2969], ["Hf", 0.191, 0.6579, 0.261], ["Mg", 0.607, 0.6528, 0.1948], ["O", 0.424, 0.3077, 0.4159], ["O", 0.7982, 0.0033, 0.7013], ["Mg", 0.3022, 0.5617, 0.7147], ["O", 0.9413, 0.2798, 0.9061], ["O", 0.2221, 0.7156, 0.7022], ["O", 0.5571, 0.6897, 0.6037], ["O", 0.0196, 0.5898, 0.5025], ["Hf", 0.728, 0.3948, 0.4065], ["O", 0.9222, 0.8023, 0.9424], ["O", 0.4874, 0.1707, 0.9871], ["Hf", 0.4485, 0.3991, 0.2578], ["O", 0.0312, 0.7468, 0.3367], ["Hf", 0.0354, 0.9441, 0.9722], ["O", 0.7553, 0.2234, 0.7441], ["O", 0.8821, 0.6023, 0.0762], ["O", 0.4784, 0.4045, 0.0902], ["O", 0.295, 0.276, 0.2254], ["O", 0.7524, 0.749, 0.267], ["Hf", 0.7815, 0.5005, 0.9583], ["Hf", 0.4248, 0.9057, 0.2715], ["Hf", 0.9254, 0.9164, 0.5917], ["Hf", 0.9037, 0.2038, 0.0688], ["O", 0.6388, 0.3527, 0.9048], ["Hf", 0.4522, 0.0229, 0.5483], ["O", 0.6534, 0.7812, 0.7894], ["O", 0.5968, 0.9892, 0.2397], ["O", 0.5476, 0.1459, 0.651], ["O", 0.7566, 0.1964, 0.425], ["O", 0.2784, 0.6741, 0.4279], ["Mg", 0.7545, 0.4011, 0.7023], ["Hf", 0.9413, 0.1488, 0.7738], ["O", 0.432, 0.7793, 0.9141], ["Hf", 0.7347, 0.6823, 0.6495], ["O", 0.4184, 0.5385, 0.8421], ["O", 0.1215, 0.0869, 0.0474]]}, "run_times": ["r²SCAN and HSE06 on the channel's crystal in our DFT code (8 atoms): 8 s on 16 vCPUs (Intel Xeon).", "melt, quench and vibrations of the glass with PET-MAD, 6 runs (108 atoms): 838 to 2,374 s each on 4 vCPUs (AMD EPYC, Intel Xeon).", "r²SCAN relaxation of the glass in our DFT code, 6 runs (108 atoms): 96 to 877 s each on 16 vCPUs (AMD EPYC).", "levels of the glass in our DFT code, once with HSE06 and twice with dielectric-dependent PBE0, 6 runs (108 atoms): 447 to 866 s each on 16 vCPUs (AMD EPYC).", "melt and quench of the insulator on the channel with PET-MAD, 10 runs (280 atoms): 1,397 to 1,761 s each on 16 vCPUs (AMD EPYC).", "r²SCAN relaxation of the stack in our DFT code, 10 runs (376 atoms): 265 to 769 s each on 16 vCPUs (AMD EPYC, Intel Xeon)."]}